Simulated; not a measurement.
{"formula": "TiSi2O6", "space_group": "C2/c", "property": "point defect", "of": {"defect": "P on Si's site"}, "method": {"name": "HSE06 supercell at one k-point, with the atoms held where r²SCAN left them after a search in PBEsol, and corrected for its size", "program": "VASP 6.6.1, with our DFT code for the band gap and the permittivities, and pydefect 0.10.1 for the correction"}, "notes": ["Charges from +1 to −1 were calculated, in a supercell of 72 atoms whose images lie 9.6 Å apart. There, at one mean-value k-point, away from Γ, VASP relaxed eleven defect structures with PBEsol, and then, with r²SCAN, the best at each charge that the defect held. A relaxation stops, often at its first step in the second functional, once it is predicted to gain under 4 meV more in the first or 8 meV in the second, and that gain is counted. One that runs out of steps may have up to 50 meV left. The size correction (after Kumagai and Oba) uses a static permittivity of 7.9 to 10.0 by axis.", "Only the nearest neighbours are listed, so longer bonds may be left out.", "In such a compound of Ti, HSE06's gap may be too wide as well as too narrow, and the levels' depths err with it.", "The remaining notes are on the crystal's structure and ground state.", "In a wide-gap oxide of Ti, V, Nb, Ta, Mo or W, the gap in r²SCAN is typically 0 to 15% below the measured edge of absorption, by our tests."], "caution": "Some of these results are doubtful; see the notes after them.", "structure": {"cell": {"a": 9.615, "b": 8.729, "c": 5.312, "beta": 109.93}, "sites": [["Ti", "4e", 0, 0.1083, 0.25], ["Si", "8f", 0.2017, 0.4164, 0.2499], ["O", "8f", 0.1166, 0.0697, 0.6332], ["O", "8f", 0.1397, 0.2422, 0.2226], ["O", "8f", 0.1419, 0.4931, 0.9574]], "relaxed_in": "r²SCAN", "starting_structure": "a calculated one from the Materials Project"}, "values": {"host_band_gap_eV": 5.21, "stable_charges": [1, 0], "transition_levels": [{"charges": "+1/0", "above_valence_band_eV": 4.01, "below_conduction_band_eV": 1.2}]}, "ground_state": {"method": "r²SCAN", "program": "our DFT code", "energy_above_hull_meV_per_atom": 24, "magnetic_order": "none"}, "notes_on_the_results": {"notes": ["VASP then ran HSE06 on two of the defect's structures and on the perfect cell, with the atoms held. Those are the states that were stable in r²SCAN or might become so, and the hybrid hasn't tested any other charge. The valence-band top is the perfect cell's highest level, moved by r²SCAN's step from its k-point to the true top, and the gap of 5.2 eV is HSE06's by our DFT code.", "As the Fermi level rises through the gap, the defect's charge goes from +1 to 0. (+1/0) lies 4.01 eV above the valence-band top and 1.20 eV below the conduction-band bottom. No negative state was found to be stable in the gap.", "Counting from the valence-band top, the study from r²SCAN's energies, in the same gap, has (+1/0) at 4.22 eV.", "At a charge of +1, it has 4 O at 1.52 to 1.55 Å, where Si had 4 O at 1.61 to 1.65 Å. At a charge of 0, with one unpaired electron and 93% of the atoms' spin on one Ti, it has 4 O at 1.49 to 1.55 Å, where Si had 4 O at 1.61 to 1.65 Å.", "At a charge of 0, HSE06 leaves a force of 1.4 eV/Å, net of any in the perfect cell, on an atom, so that state might gain up to some tenths of an eV by relaxing."], "on_the_method": {"known_error": "Twenty donors' levels were 0.13 eV from measured ones on average, but the eight deeper than 0.1 eV were 0.3 off and the worst 1.2."}}, "run_times": {"this_property": ["Our DFT code, r²SCAN single point (18 atoms, 48 k-points): 3 s on 16 vCPUs (AMD EPYC).", "Our DFT code, HSE06 single point with band energies (18 atoms, 30 k-points, bands at 3 k-points): 72 s on 16 vCPUs (Intel Xeon).", "Our DFT code, r²SCAN single point with band energies (18 atoms, 96 k-points, bands at 4 k-points): 2 s on one H100 GPU.", "Our DFT code, r²SCAN DFPT Γ-point phonons, permittivity and Born charges with their ground state (18 atoms, 48 k-points, further k-points of its own for the field's response): 4 s on one H100 GPU.", "pydefect, finite-size charge corrections, 11 runs: 2 to 3 s each on 4 vCPUs (AMD EPYC), summing to 29 s.", "Its runs, timed or not, include those on the perfect crystal, and the semilocal search for the defect's structures."]}}